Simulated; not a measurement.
{"formula": "MgZnSe2", "space_group": "Cm", "property": "a calculation that gave no result", "of": {"calculation": "a switching path"}, "method": {"name": "a switching path, for the crystal as relaxed in r²SCAN+rVV10", "program": "The DFT code for the ground state"}, "notes": ["The remaining notes are on the crystal's structure and ground state.", "The gap in r²SCAN+rVV10 is typically 20 to 30% too narrow, by our tests."], "structure": {"cell": {"a": 13.558, "b": 4.078, "c": 7.106, "beta": 99.82}, "sites": [["Mg", "2a", 0, 0, 0], ["Mg", "2a", 0.2461, 0, 0.7402], ["Zn", "2a", 0.4944, 0, 0.492], ["Zn", "2a", 0.7483, 0, 0.2495], ["Se", "2a", 0.1913, 0, 0.0683], ["Se", "2a", 0.4371, 0, 0.8005], ["Se", "2a", 0.6781, 0, 0.5452], ["Se", "2a", 0.932, 0, 0.3161]], "relaxed_in": "r²SCAN+rVV10", "starting_structure": "a calculated one from the Alexandria database"}, "ground_state": {"method": "r²SCAN+rVV10", "program": "dft", "energy_above_hull_meV_per_atom": 26, "magnetic_order": "none"}, "notes_on_the_results": {"notes": ["The polarisation would be the change from a reference, a non-polar structure halfway to the reversed crystal, and each one that DFT was given couldn't be relaxed, or changed too far as it relaxed. The search found only far references, which take a large shear, or a shift of over 1.2 Å for some atom or 0.56 Å as a root mean square. A real crystal may well not switch by so long a route. Of four far references that were found, DFT was given only the nearest two."]}, "run_times": {"this_calculation": ["The learned potential PET-OMat, screening of polarisation-switching paths (8 atoms, 4 paths): 23 s on 4 vCPUs (AMD EPYC).", "r²SCAN+rVV10 relaxation, 6 runs (8 atoms): from 10 s (48 k-points, 6 steps) to 16 s (128 k-points, 4 steps) on 16 vCPUs, summing to 86 s.", "Together these used 24 vCPU-minutes."]}}